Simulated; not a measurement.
{"material": "amorphous SiO₂/largely crystalline HfO₂ with an oxide layer of 75% Lu and 25% Rb", "family": "dipole layers between amorphous silica and largely crystalline hafnia", "design": {"dopant": "Rb", "codopant": "Lu", "share": 75}, "added_cations_1e14_per_cm2": {"Lu": 5.44, "Rb": 1.81}, "method": "Learned potentials made this structure. NEP89 quenched the two films, and PET-MAD relaxed them, and then, with every mass set to 25 u, melted the middle of the stack at 5000 K, held it at 3200 K for 4.5 ps, cooled it to 1400 K in 9 ps and then to 100 K, and relaxed it. r²SCAN at 500 eV (PAW, Γ point, dipole correction) then relaxed it for up to 12 steps, towards 0.12 eV/Å. Atoms tagged 0 stayed where the potentials put them, and those tagged 2 moved as one body. The undoped stacks' and crystalline oxides' values were calculated beforehand in the DFT code, with the same PAW files. A threshold shift is the vacuum step of a blank, which is the same stack with a layer of HfO₂, less this stack's.", "check_against_measurements": "This method missed its check: for six elements, differences between mean shifts were 0.32 V off, where 0.25 was allowed and predicting no change gives 0.44. That supports a large change's direction, and not its size. The other quantities are unchecked. No measured shift was compared for Lu. No measured shift was compared for Rb.", "limits": "There is no silicon channel, gate metal or fixed charge, and the layer was put at the interface by hand. The potentials have no explicit long-range electrostatics. PET-MAD's energies favour large dipoles more than r²SCAN's do, so it probably exaggerates differences between layers. The slab's free faces can set its gap. The melt's height is fixed by an assumed volume for each oxide, which the added thickness mostly repeats.", "note": "This is one small glass. Its step scatters from glass to glass by 0.6 to 1.2 V, depending on the layer, so only the mean of many is a prediction. A state's shares are as the DFT code divides it among the atoms, and another division would give other shares.", "zero_of_the_shifts": "The blank only adds HfO₂ to HfO₂, which should shift nothing, yet its vacuum step lies 0.26 ± 0.05 V from that of the stack with no layer, for an unknown cause. So the zero of these shifts is unsure by about that much, and those from the blank were mostly more negative than the measured ones.", "threshold_shift_of_all_cells_V": {"mean": -0.663, "standard_error": 0.092, "cells": 127, "mean_from_the_stack_with_no_layer": -0.401}, "r2SCAN": {"vacuum_step_hafnia_less_silica_eV": -0.873, "slab_gap_eV": 3.989, "highest_filled_state_shares": {"Si": 0.0, "O": 0.92, "Hf": 0.03, "Lu": 0.05, "Rb": 0.01}, "lowest_empty_state_shares": {"Si": 0.0, "O": 0.39, "Hf": 0.6, "Lu": 0.01, "Rb": 0.0}, "threshold_shift_V": -0.96, "largest_force_left_eV_per_angstrom": 0.059, "dopants": {"Lu": {"effective_coordination_number": 5.09, "oxygen_bond_angstrom": 2.198, "share_of_its_oxygens_on_Si": 0.56, "share_of_its_oxygens_on_Hf": 0.63}, "Rb": {"effective_coordination_number": 8.45, "oxygen_bond_angstrom": 2.927, "share_of_its_oxygens_on_Si": 0.4, "share_of_its_oxygens_on_Hf": 0.8}}, "Si_O_Si_bridges": 37, "oxygens_on_one_Si": 22, "O_O_bonds": 0}, "structure_from_the_learned_potentials": {"cell_angstrom": [10.5, 10.5, 29.0], "elements": "Si O O O O Si O Si O O O O O O O O Si O O O O Si Si O Si Si Si Si O O O O O O O O O Si O O O Si Si O O O Si O Si Si Si Si O O Si O O O O O O O Si Si O O Si Si O Si O O Hf O O O Hf O O Hf O Hf Hf Hf O O O Hf Hf Hf O O O O O O O O O O O Hf O Hf Hf O O O Hf Hf O Hf O Hf O O O O O Hf Hf O O O O O Hf O O O O Hf Hf O Hf O O O O O O O Hf Hf O O Lu O Rb O Lu Lu O O Lu O Lu O O Rb Lu O", "tags": "111110011001101000000000011101110111111111001001100110110110101100000001212111111121211212121212122122221121111111212222212221112212211122221222111111111111111111", "positions_angstrom": [[2.536, 0.124, 10.954], [4.325, 8.48, 13.897], [5.439, 1.859, 15.289], [2.781, 9.676, 12.205], [4.1, 0.075, 10.305], [8.188, 0.898, 6.698], [1.486, 5.811, 5.05], [0.045, 1.433, 14.683], [0.868, 1.564, 16.154], [5.612, 6.841, 7.046], [10.018, 4.666, 8.309], [8.208, 9.433, 16.33], [9.789, 7.579, 17.622], [2.063, 1.444, 7.67], [9.548, 8.118, 12.629], [3.98, 1.221, 5.721], [5.26, 0.381, 6.292], [0.76, 6.857, 7.365], [5.217, 0.581, 7.892], [10.128, 4.132, 5.802], [8.543, 2.496, 7.025], [6.962, 6.324, 7.845], [1.515, 7.2, 5.959], [6.756, 0.891, 5.886], [4.861, 9.972, 9.0], [1.776, 0.603, 17.176], [0.404, 2.152, 10.947], [5.615, 2.224, 13.709], [9.312, 0.175, 5.724], [0.425, 3.775, 11.125], [5.423, 5.433, 11.576], [2.947, 4.521, 11.503], [3.102, 7.544, 6.172], [9.661, 1.713, 11.842], [4.7, 3.466, 13.209], [1.892, 1.569, 11.333], [6.239, 9.426, 9.694], [4.176, 7.017, 14.622], [1.648, 10.157, 9.694], [0.08, 1.724, 9.383], [6.522, 5.597, 9.213], [4.219, 4.802, 12.46], [1.259, 4.335, 5.763], [4.125, 8.691, 8.307], [1.494, 5.706, 9.677], [7.865, 5.227, 6.979], [2.407, 1.551, 6.039], [7.269, 9.172, 12.65], [8.44, 7.891, 16.681], [0.943, 5.465, 8.186], [9.067, 4.085, 7.058], [7.744, 9.158, 9.01], [7.732, 4.18, 11.102], [0.387, 9.993, 7.589], [8.248, 8.289, 11.692], [3.75, 5.918, 13.526], [1.448, 0.438, 5.343], [5.247, 0.918, 12.874], [0.906, 6.065, 12.3], [7.754, 7.709, 8.277], [7.567, 6.88, 11.262], [8.077, 10.421, 8.044], [6.847, 5.485, 10.808], [1.452, 5.066, 11.186], [0.643, 8.482, 5.406], [5.111, 9.277, 5.967], [0.287, 9.986, 5.965], [4.492, 8.036, 6.85], [2.027, 2.975, 5.306], [0.948, 0.635, 8.59], [1.867, 4.512, 7.266], [7.184, 2.654, 13.621], [8.435, 9.723, 22.412], [8.589, 7.205, 15.223], [4.554, 9.716, 23.898], [8.461, 2.361, 20.374], [10.047, 1.217, 19.655], [1.631, 7.925, 18.524], [5.623, 1.295, 18.055], [1.186, 7.078, 16.652], [6.351, 9.744, 19.885], [6.659, 7.786, 19.638], [0.6, 0.961, 23.509], [3.23, 7.885, 19.63], [7.32, 0.974, 22.129], [8.434, 6.925, 20.135], [8.974, 1.09, 14.916], [5.852, 0.969, 23.522], [4.454, 2.785, 16.807], [3.192, 6.207, 22.418], [3.218, 9.735, 20.306], [1.745, 9.709, 23.936], [3.278, 5.95, 20.298], [4.554, 6.21, 23.9], [4.12, 4.4, 18.147], [1.747, 6.206, 23.937], [8.894, 5.04, 13.5], [7.0, 6.222, 23.95], [1.75, 2.707, 23.936], [1.347, 5.176, 17.671], [4.604, 4.466, 21.935], [0.603, 7.959, 23.513], [4.601, 0.964, 21.937], [0.602, 4.459, 23.512], [10.102, 6.484, 13.789], [0.54, 6.12, 20.143], [4.558, 2.718, 23.892], [3.179, 3.006, 20.295], [0.886, 3.82, 16.03], [10.138, 7.858, 19.738], [9.494, 3.539, 16.569], [7.054, 1.09, 19.502], [3.049, 1.471, 17.747], [1.647, 4.577, 19.598], [9.847, 0.973, 21.925], [2.894, 3.451, 15.851], [9.852, 7.968, 21.93], [4.605, 7.958, 21.94], [9.805, 9.722, 23.883], [5.851, 4.469, 23.524], [8.438, 6.222, 22.418], [0.435, 8.165, 14.998], [7.323, 7.97, 22.132], [7.0, 2.72, 23.944], [6.997, 9.72, 23.942], [6.136, 5.785, 19.597], [4.933, 4.274, 19.971], [9.188, 9.739, 20.146], [2.074, 0.959, 22.121], [9.806, 6.217, 23.891], [6.335, 3.836, 16.887], [8.436, 2.723, 22.414], [3.19, 9.71, 22.419], [7.245, 7.377, 17.693], [8.709, 3.346, 12.614], [0.543, 2.957, 19.495], [9.849, 4.471, 21.929], [2.078, 7.957, 22.128], [7.322, 4.476, 22.134], [2.074, 4.458, 22.123], [8.548, 1.272, 18.164], [9.808, 2.719, 23.885], [5.853, 7.966, 23.527], [3.19, 2.71, 22.414], [5.812, 2.545, 20.177], [4.801, 7.747, 18.543], [5.686, 5.801, 17.305], [0.553, 0.11, 13.931], [8.726, 4.59, 18.909], [5.446, 6.637, 15.466], [2.156, 9.23, 14.294], [4.035, 1.111, 19.663], [0.226, 2.938, 14.135], [0.866, 0.242, 18.456], [5.158, 9.551, 12.245], [2.905, 7.309, 15.63], [7.858, 2.32, 16.348], [0.704, 5.634, 15.254], [2.359, 9.919, 16.274], [5.355, 9.585, 16.388], [9.045, 9.464, 14.364], [8.677, 9.078, 10.317]]}, "structure_after_r2SCAN": {"cell_angstrom": [10.5, 10.5, 29.0], "elements": "Si O O O O Si O Si O O O O O O O O Si O O O O Si Si O Si Si Si Si O O O O O O O O O Si O O O Si Si O O O Si O Si Si Si Si O O Si O O O O O O O Si Si O O Si Si O Si O O Hf O O O Hf O O Hf O Hf Hf Hf O O O Hf Hf Hf O O O O O O O O O O O Hf O Hf Hf O O O Hf Hf O Hf O Hf O O O O O Hf Hf O O O O O Hf O O O O Hf Hf O Hf O O O O O O O Hf Hf O O Lu O Rb O Lu Lu O O Lu O Lu O O Rb Lu O", "tags": "111110011001101000000000011101110111111111001001100110110110101100000001212111111121211212121212122122221121111111212222212221112212211122221222111111111111111111", "positions_angstrom": [[2.566, 0.171, 10.936], [4.482, 8.596, 13.862], [5.471, 1.943, 15.27], [2.874, 9.757, 12.194], [4.12, 0.137, 10.273], [8.188, 0.898, 6.698], [1.486, 5.811, 5.05], [0.225, 1.6, 14.605], [1.016, 1.731, 16.086], [5.612, 6.841, 7.046], [10.018, 4.666, 8.309], [8.434, 9.592, 16.244], [9.974, 7.75, 17.591], [2.063, 1.444, 7.67], [9.65, 8.195, 12.586], [3.98, 1.221, 5.721], [5.26, 0.381, 6.292], [0.76, 6.857, 7.365], [5.217, 0.581, 7.892], [10.128, 4.132, 5.802], [8.543, 2.496, 7.025], [6.962, 6.324, 7.845], [1.515, 7.2, 5.959], [6.756, 0.891, 5.886], [4.861, 9.972, 9.0], [1.921, 0.797, 17.133], [0.438, 2.203, 10.924], [5.714, 2.351, 13.715], [9.312, 0.175, 5.724], [0.491, 3.822, 11.095], [5.494, 5.517, 11.583], [3.024, 4.589, 11.499], [3.102, 7.544, 6.172], [9.712, 1.774, 11.847], [4.763, 3.56, 13.211], [1.935, 1.625, 11.284], [6.242, 9.42, 9.696], [4.318, 7.134, 14.588], [1.663, 10.166, 9.698], [0.086, 1.736, 9.374], [6.574, 5.598, 9.228], [4.285, 4.897, 12.463], [1.259, 4.335, 5.763], [4.125, 8.691, 8.307], [1.546, 5.721, 9.648], [7.865, 5.227, 6.979], [2.407, 1.551, 6.039], [7.367, 9.233, 12.623], [8.637, 8.053, 16.635], [0.943, 5.465, 8.186], [9.067, 4.085, 7.058], [7.753, 9.158, 9.007], [7.799, 4.22, 11.151], [0.387, 9.993, 7.589], [8.328, 8.328, 11.674], [3.827, 6.035, 13.514], [1.448, 0.438, 5.343], [5.459, 1.052, 12.818], [0.988, 6.135, 12.25], [7.754, 7.709, 8.277], [7.658, 6.917, 11.247], [8.077, 10.421, 8.044], [6.92, 5.522, 10.823], [1.525, 5.107, 11.166], [0.643, 8.482, 5.406], [5.111, 9.277, 5.967], [0.287, 9.986, 5.965], [4.492, 8.036, 6.85], [2.027, 2.975, 5.306], [0.948, 0.635, 8.59], [1.867, 4.512, 7.266], [7.266, 2.853, 13.734], [8.608, 9.927, 22.376], [8.764, 7.294, 15.221], [4.727, 9.92, 23.862], [8.613, 2.551, 20.329], [10.179, 1.397, 19.597], [1.85, 8.089, 18.446], [5.707, 1.449, 18.045], [1.344, 7.205, 16.62], [6.557, 9.939, 19.881], [6.852, 7.983, 19.601], [0.773, 1.165, 23.473], [3.414, 8.072, 19.592], [7.492, 1.178, 22.092], [8.632, 7.134, 20.076], [9.142, 1.282, 14.798], [6.024, 1.173, 23.486], [4.598, 2.958, 16.792], [3.365, 6.411, 22.382], [3.365, 9.928, 20.266], [1.918, 9.913, 23.9], [3.457, 6.135, 20.257], [4.727, 6.414, 23.863], [4.306, 4.615, 18.093], [1.919, 6.41, 23.9], [9.017, 5.146, 13.491], [7.172, 6.426, 23.914], [1.922, 2.911, 23.899], [1.479, 5.314, 17.634], [4.777, 4.67, 21.898], [0.775, 8.163, 23.477], [4.773, 1.168, 21.901], [0.774, 4.663, 23.476], [10.232, 6.583, 13.765], [0.741, 6.331, 20.117], [4.73, 2.922, 23.855], [3.329, 3.236, 20.258], [1.065, 3.978, 15.985], [10.338, 8.06, 19.703], [9.658, 3.704, 16.503], [7.18, 1.303, 19.466], [3.129, 1.716, 17.751], [1.807, 4.753, 19.58], [10.02, 1.177, 21.889], [3.057, 3.616, 15.81], [10.024, 8.172, 21.893], [4.777, 8.162, 21.904], [9.977, 9.926, 23.847], [6.024, 4.673, 23.488], [8.61, 6.426, 22.382], [0.598, 8.307, 14.953], [7.495, 8.174, 22.096], [7.173, 2.924, 23.908], [7.17, 9.924, 23.905], [6.324, 5.988, 19.572], [5.09, 4.502, 19.933], [9.392, 9.929, 20.118], [2.246, 1.163, 22.085], [9.978, 6.421, 23.855], [6.498, 3.986, 16.812], [8.608, 2.927, 22.377], [3.363, 9.914, 22.383], [7.423, 7.585, 17.645], [8.812, 3.431, 12.665], [0.706, 3.129, 19.47], [10.022, 4.675, 21.892], [2.251, 8.161, 22.092], [7.495, 4.68, 22.097], [2.247, 4.662, 22.086], [8.662, 1.462, 18.117], [9.98, 2.923, 23.849], [6.026, 8.17, 23.49], [3.363, 2.914, 22.378], [5.947, 2.766, 20.129], [4.988, 7.946, 18.518], [5.894, 5.967, 17.25], [0.73, 0.257, 13.888], [8.916, 4.783, 18.849], [5.613, 6.727, 15.384], [2.324, 9.372, 14.3], [4.156, 1.315, 19.636], [0.413, 3.098, 14.049], [0.974, 0.403, 18.374], [5.28, 9.675, 12.198], [3.085, 7.464, 15.631], [8.031, 2.5, 16.267], [0.902, 5.777, 15.192], [2.576, 10.144, 16.24], [5.554, 9.739, 16.34], [9.237, 9.622, 14.279], [8.721, 9.109, 10.285]]}, "run_times": ["melt and quench of 2 cells with the learned potential PET-MAD, 64 runs (162 atoms): 2,003 to 5,338 s each on 4 vCPUs (AMD EPYC, Intel Xeon).", "r²SCAN relaxation, 128 runs (162 atoms): 145 to 901 s each on 16 vCPUs (AMD EPYC, Intel Xeon).", "HSE06 single point, 4 runs (162 atoms): 586 to 920 s each on 16 vCPUs (AMD EPYC, Intel Xeon)."]}